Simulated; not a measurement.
{"formula": "K3Ba3IrO8", "space_group": "R-3m", "property": "band gap", "method": {"name": "HSE06, without phonons or spin–orbit coupling", "program": "dft", "known_error": "In our tests HSE06 left no gap in two magnets that are measured to have one of about 1 eV or more."}, "notes": ["The calculation keeps the crystal's symmetry, so it could miss a gap that needs orbitals or charges to order, or atoms to pair.", "Spin–orbit coupling, which is left out, can open a gap in a partly filled 4d or 5d shell.", "The remaining notes are on the crystal's structure and ground state.", "Without a U, r²SCAN can turn an insulating oxide or halide with moments into a metal.", "The magnetic orders were compared without spin–orbit coupling, which is strong on Ir, and can change which is lowest.", "r²SCAN can give a metal moments that are too large, or that the real one lacks, and can choose the wrong order."], "caution": "The crystal's structure or ground state is in some doubt; see the notes after the results.", "structure": {"cell": {"a": 7.487, "c": 18.578}, "sites": [["K", "9d", 0.5, 0, 0.5], ["Ba", "9e", 0.5, 0, 0], ["Ir", "3a", 0, 0, 0], ["O", "6c", 0, 0, 0.2602], ["O", "18h", 0.1231, 0.8769, 0.0588]], "relaxed_in": "r²SCAN", "starting_structure": "a calculated one from the Alexandria database"}, "values": {"band_gap_eV": 0.0}, "ground_state": {"method": "r²SCAN", "program": "dft", "energy_above_hull_meV_per_atom": 72, "band_gap_eV": 0.0, "band_gap_with_spin_orbit_eV": 0.0, "magnetic_order": "ferromagnetic"}, "notes_on_the_results": {"notes": ["The bands touch, cross or nearly do, so any gap is under 0.05 eV.", "The band edges aren't followed once the gap has closed, so how far the bands overlap or have crossed is unknown.", "It isn't counted as a half-metal in HSE06: the minority spin has a gap of 0.71 eV, but the Fermi level lies at or beyond its lower edge.", "The remaining notes are on the crystal's structure and ground state.", "The Ir ions lie on a symmetry axis and, by a rough count from the net moment, may have their d level partly filled. Uniform strains that split it led to no clearly lower state, but no run started from a Jahn–Teller distortion that alternates from ion to ion. So r²SCAN could have missed a gap that needs such a distortion, or an order of the orbitals or charges.", "The ground state's Fermi level lies about 0.1 eV below a gap of about 0.5 eV, with 1 hole between them for every 15 atoms."]}, "run_times": {"this_property": ["HSE06 single point with band energies (15 atoms, 4×4×4 k-mesh, bands at 3 k-points, spin-polarised): 1.9 min on 16 vCPUs (Intel Xeon).", "HSE06 single point with band energies (15 atoms, 4×4×4 k-mesh, bands at 3 k-points, spin-polarised): 92 s on 32 vCPUs (Intel Xeon).", "PBEsol+U single point, 6 runs (15 atoms, 2×2×2 k-mesh, spin-polarised): 8 to 10 s each on 4 vCPUs (Intel Xeon), summing to 53 s.", "PBEsol+U search for the lowest filling of the orbitals (15 atoms, 2×2×2 k-mesh, spin-polarised, light settings): 9 s on 4 vCPUs (Intel Xeon).", "Together these used 84 vCPU-minutes."]}}